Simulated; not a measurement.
{"formula": "Rb3TaTe2S2", "space_group": "Fmm2", "property": "band gap", "method": {"name": "HSE06, without phonons or spin–orbit coupling, but for the values that name the coupling", "program": "dft", "known_error": "In our tests on 150 semiconductors to which it gave 1 to 4 eV, HSE06 missed the measured gap by 0.3 eV on average, and was up to about 1 eV too narrow in ionic ones."}, "notes": ["The change that spin–orbit coupling makes to the gap is from HSE06 made self-consistent with it.", "In our tests on 16 gaps under 4 eV, HSE06 with the coupling was 0.2 eV narrower than measured on average, and it can be 1 eV narrower in an ionic crystal.", "Coordinates of k are in the reciprocal axes of the conventional cell."], "structure": {"cell": {"a": 11.121, "b": 12.401, "c": 8.716}, "sites": [["Rb", "4a", 0, 0, 0], ["Rb", "8b", 0.25, 0.25, 0.108], ["Ta", "4a", 0, 0, 0.5262], ["Te", "8c", 0, 0.1777, 0.3562], ["S", "8d", 0.1641, 0, 0.6764]], "relaxed_in": "r²SCAN+rVV10", "starting_structure": "a calculated one from the Open Quantum Materials Database"}, "values": {"band_gap_eV": 2.52, "gap_type": "direct", "valence_top_at": "zone-boundary point k = (0, 0, 1)", "conduction_bottom_at": "zone-boundary point k = (0, 0, 1)", "least_direct_gap_eV": 2.52, "band_gap_with_spin_orbit_eV": 2.44, "least_direct_gap_with_spin_orbit_eV": 2.44}, "ground_state": {"method": "r²SCAN+rVV10", "program": "dft", "energy_above_hull_meV_per_atom": 26, "band_gap_eV": 2.06, "band_gap_with_spin_orbit_eV": 1.98, "magnetic_order": "none"}, "run_times": {"this_property": ["HSE06 single point, 2 runs (8 atoms): 9 s (16 k-points) and 13 s (32 k-points) on 16 vCPUs.", "HSE06+SOC single point (8 atoms, 16 k-points): 68 s on 16 vCPUs (Intel Xeon).", "Together these used 24 vCPU-minutes."]}}